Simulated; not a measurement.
{"formula": "K2Ag2PbF6", "space_group": "C2/m", "property": "band gap", "method": {"name": "HSE06, without phonons or spin–orbit coupling, but for the values that name the coupling", "program": "dft"}, "notes": ["The change that spin–orbit coupling makes to the gap is from HSE06 made self-consistent with it.", "In our tests on five halides of Tl or Pb, HSE06's gap with the coupling was 0.4 to 1.0 eV narrower than the measured one.", "Coordinates of k are in the reciprocal axes of the conventional cell."], "structure": {"cell": {"a": 11.871, "b": 6.208, "c": 6.118, "beta": 115.42}, "sites": [["K", "4i", 0.2347, 0, 0.6564], ["Ag", "4i", 0.4189, 0, 0.2571], ["Pb", "2a", 0, 0, 0], ["F", "4i", 0.2171, 0, 0.068], ["F", "8j", 0.0787, 0.2607, 0.3315]], "relaxed_in": "r²SCAN", "starting_structure": "a calculated one from the Alexandria database"}, "values": {"band_gap_eV": 4.22, "gap_type": "indirect", "valence_top_at": "zone-boundary point k = (0, 0, 0.5)", "conduction_bottom_at": "zone-boundary point k = (0.5, 0.5, 0)", "least_direct_gap_eV": 4.42, "least_direct_gap_at": "zone-boundary point k = (0.5, 0.5, 0)", "band_gap_with_spin_orbit_eV": 4.1, "least_direct_gap_with_spin_orbit_eV": 4.3}, "ground_state": {"method": "r²SCAN", "program": "dft", "energy_above_hull_meV_per_atom": 86, "band_gap_eV": 3.13, "band_gap_with_spin_orbit_eV": 3.02, "magnetic_order": "none"}, "notes_on_the_results": {"on_the_method": {"known_error": "In our tests on ten ionic halides to which it gave 4 to 6 eV, HSE06 was 1.1 to 2.6 eV narrower than the measured band gap."}}, "run_times": {"this_property": ["HSE06 single point with band energies, 2 runs (11 atoms): 11 s (24 k-points, bands at 2 k-points) and 19 s (3×3×3 k-mesh, bands at 8 k-points) on 16 vCPUs (Intel Xeon).", "HSE06+SOC single point with band energies (11 atoms, 24 k-points, bands at 2 k-points): 66 s on 16 vCPUs (Intel Xeon).", "Together these used 26 vCPU-minutes."]}}